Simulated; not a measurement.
{"material": "amorphous Ta₀.₇Pr₀.₃O₂.₂ on GaN", "family": "amorphous insulators on GaN and silicon carbide", "design": {"channel": "GaN", "host": "Ta", "guest": "Pr", "share": 0.3, "nitrogen": 0}, "what": "one cell of amorphous Ta₀.₇Pr₀.₃O₂.₂", "formula": "Pr9Ta21O66", "method": "Quenched from the melt with the learned potential PET-MAD, which also gave the vibrations, and relaxed with its cell in r²SCAN (our DFT code). The gap with vibrations is from one snapshot, so its difference from the gap at rest is noisy. A gap is at Γ. It passes over one filled level for every 20 anions, and up to as many empty ones that are spread over fewer than ten atoms. The optical permittivity is from r²SCAN in VASP.", "check_against_measurements": {"summary": "Barriers for holes were compared with 18 photoemission values from three groups, mostly of simple oxides on GaN. A change of insulator within one group's values was 0.63 eV off, against 1.03 eV for predicting no change, but among the metal oxides alone it was hardly better than predicting no change. Barriers for electrons failed the same check (1.6 eV off, no better than no change), and oxynitrides, the interface's own dipole and the other properties are unchecked.", "properties": {"barrier for holes": {"bar": "missed, with an error in a change of 0.63 eV, where 0.5 was allowed and predicting no change gives 1.03", "least_change_taken_as_resolved": "0.65 eV"}}, "failed": {"barrier for electrons": "an error in a change of 1.63 eV, against a bar of 0.50 and 1.60 for predicting no change"}}, "known_limit": "Against 12 measured cases on GaN and SiC, ten of this method's conduction edges were within about 0.8 eV, as often high as low. MgO's was about 3 eV too low, and that of an oxide of Al and Ti 1.5 eV too high. So a change in the barrier for electrons between insulators was no better than predicting none. Where our DFT code holds a lanthanide's 4f shell in the core, it uses pslibrary's PAW files with an added f projector. That projector was set by agreement with VASP, so a repeat in VASP isn't wholly independent.", "caveats": ["The learned potential treated Pr as La. DFT has Pr with its 4f shell in the core, so the edges leave out any 4f levels.", "By our own rule, a cell is partly crystallised if its cations' strongest Bragg peak is over half a perfect crystal's. Glassy ones have 0.15 to 0.4 of it, and some lie between.", "The hybrid's gaps of these glasses can miss those of real films by about 2 eV either way. Silica's is 9.9 eV against a measured 8.9 (Afanas'ev and Stesmans, 2000), and MgO's barriers on GaN are 2.3 eV for holes and 0.1 for electrons, against a measured 1.2 and 2.8 (Supardan and colleagues, 2019)."], "quench_ps": 14.1, "partly_crystallised": false, "density_g_cm3": 7.382, "optical_permittivity_zz": 4.219, "gap_ev": {"r2scan": 3.938, "hse06": 4.995, "dielectric_dependent_pbe0": 5.643, "dielectric_dependent_pbe0_with_vibrations": 5.525}, "cations": {"Pr": {"anions_around": 7.444, "median_bond_angstrom": 2.493}, "Ta": {"anions_around": 5.81, "median_bond_angstrom": 1.969}}, "largest_force_left_ev_angstrom": 0.017, "structure_from_learned_potential": {"lattice_angstrom": [[11.149, 0.0, 0.0], [0.0, 11.149, 0.0], [0.0, 0.0, 11.149]], "sites_fractional": [["O", 0.2456, 0.0604, 0.8604], ["Pr", 0.2333, 0.2212, 0.0049], ["O", 0.5791, 0.1826, 0.914], ["O", 0.1951, 0.7176, 0.5793], ["Ta", 0.4563, 0.6683, 0.9586], ["O", 0.7323, 0.714, 0.4993], ["O", 0.6779, 0.1734, 0.3474], ["Ta", 0.5792, 0.3362, 0.9612], ["O", 0.568, 0.943, 0.9406], ["O", 0.7683, 0.7396, 0.7683], ["O", 0.7727, 0.5263, 0.3539], ["O", 0.7487, 0.8374, 0.0829], ["O", 0.869, 0.3184, 0.2733], ["O", 0.911, 0.0024, 0.9442], ["Pr", 0.0992, 0.9272, 0.5264], ["Ta", 0.5191, 0.1799, 0.4489], ["O", 0.1422, 0.204, 0.195], ["O", 0.6178, 0.8435, 0.2825], ["Ta", 0.585, 0.0309, 0.8016], ["O", 0.9512, 0.5515, 0.5398], ["O", 0.1467, 0.1343, 0.5915], ["O", 0.4334, 0.9405, 0.1806], ["Ta", 0.8002, 0.1739, 0.6178], ["Ta", 0.1823, 0.5815, 0.9865], ["Ta", 0.4092, 0.8766, 0.3365], ["O", 0.2712, 0.5404, 0.4176], ["O", 0.4484, 0.1075, 0.747], ["O", 0.3741, 0.1957, 0.5408], ["O", 0.8896, 0.0926, 0.1903], ["O", 0.6754, 0.5511, 0.6519], ["O", 0.9234, 0.6865, 0.1572], ["O", 0.5769, 0.9141, 0.6788], ["Ta", 0.8912, 0.4202, 0.4062], ["Pr", 0.5743, 0.559, 0.4798], ["O", 0.4281, 0.3136, 0.0648], ["Ta", 0.6042, 0.9171, 0.1202], ["O", 0.5706, 0.5334, 0.9852], ["O", 0.7492, 0.0918, 0.7762], ["Ta", 0.4684, 0.3427, 0.2322], ["O", 0.027, 0.2328, 0.936], ["O", 0.5337, 0.7473, 0.0786], ["O", 0.9112, 0.2308, 0.7382], ["O", 0.0663, 0.0863, 0.3759], ["O", 0.0962, 0.8611, 0.8356], ["Ta", 0.2842, 0.1183, 0.6894], ["O", 0.4133, 0.5109, 0.6275], ["O", 0.3033, 0.5951, 0.8459], ["O", 0.1504, 0.7668, 0.0535], ["Ta", 0.1314, 0.5809, 0.5122], ["Ta", 0.2077, 0.907, 0.94], ["Ta", 0.3156, 0.568, 0.2531], ["O", 0.7826, 0.6163, 0.9692], ["O", 0.3502, 0.8121, 0.9083], ["O", 0.455, 0.3878, 0.8443], ["O", 0.7016, 0.3966, 0.855], ["Pr", 0.9021, 0.7872, 0.9289], ["Ta", 0.7548, 0.2034, 0.1996], ["O", 0.4852, 0.529, 0.2581], ["Pr", 0.3923, 0.7774, 0.6669], ["O", 0.8649, 0.542, 0.7577], ["Ta", 0.8823, 0.1555, 0.9041], ["Pr", 0.1995, 0.2481, 0.3997], ["O", 0.6317, 0.1655, 0.5833], ["O", 0.1522, 0.5667, 0.1661], ["Ta", 0.0516, 0.0606, 0.2119], ["Pr", 0.0137, 0.4137, 0.7909], ["O", 0.4208, 0.1926, 0.2948], ["Pr", 0.6801, 0.907, 0.4813], ["Ta", 0.8385, 0.6688, 0.6253], ["Ta", 0.6951, 0.5697, 0.8288], ["O", 0.8313, 0.318, 0.526], ["O", 0.317, 0.735, 0.2707], ["O", 0.541, 0.6735, 0.8097], ["O", 0.0639, 0.4154, 0.4057], ["Ta", 0.3286, 0.4459, 0.7502], ["O", 0.2572, 0.2845, 0.7569], ["O", 0.3481, 0.5871, 0.0693], ["Ta", 0.0687, 0.7273, 0.2125], ["O", 0.1526, 0.0099, 0.0698], ["O", 0.9439, 0.7942, 0.6067], ["O", 0.6514, 0.0758, 0.1405], ["O", 0.5037, 0.0101, 0.4241], ["Pr", 0.7091, 0.6372, 0.1605], ["O", 0.7902, 0.2336, 0.0206], ["O", 0.181, 0.4206, 0.9463], ["O", 0.3029, 0.3881, 0.2455], ["O", 0.8581, 0.0451, 0.5413], ["O", 0.2716, 0.9411, 0.3936], ["O", 0.072, 0.6777, 0.3739], ["O", 0.2806, 0.9501, 0.6503], ["O", 0.0511, 0.8898, 0.2512], ["O", 0.4727, 0.769, 0.4692], ["O", 0.167, 0.4808, 0.6548], ["O", 0.0445, 0.6104, 0.9041], ["O", 0.633, 0.3374, 0.148], ["O", 0.534, 0.3524, 0.4046]]}, "structure_after_r2scan": {"lattice_angstrom": [[11.218, -0.001, 0.071], [-0.001, 11.18, 0.209], [0.071, 0.209, 10.989]], "sites_fractional": [["O", 0.2422, 0.0646, 0.8596], ["Pr", 0.2365, 0.2193, 0.0002], ["O", 0.5838, 0.1868, 0.906], ["O", 0.1963, 0.7165, 0.5801], ["Ta", 0.4557, 0.6748, 0.9605], ["O", 0.735, 0.7177, 0.4948], ["O", 0.6794, 0.1628, 0.3525], ["Ta", 0.5751, 0.3359, 0.9585], ["O", 0.5635, 0.9479, 0.9392], ["O", 0.7711, 0.7418, 0.7654], ["O", 0.7688, 0.5305, 0.3515], ["O", 0.745, 0.8354, 0.0755], ["O", 0.8614, 0.3248, 0.2688], ["O", 0.9205, 0.9993, 0.9557], ["Pr", 0.1061, 0.9263, 0.5411], ["Ta", 0.5206, 0.1774, 0.4525], ["O", 0.1441, 0.2043, 0.192], ["O", 0.616, 0.8457, 0.2845], ["Ta", 0.5855, 0.0344, 0.795], ["O", 0.9493, 0.5485, 0.5376], ["O", 0.1441, 0.1373, 0.5942], ["O", 0.4354, 0.9449, 0.18], ["Ta", 0.8007, 0.1708, 0.6193], ["Ta", 0.1802, 0.5813, 0.9831], ["Ta", 0.4151, 0.8746, 0.3389], ["O", 0.2635, 0.5371, 0.4197], ["O", 0.4462, 0.1087, 0.7484], ["O", 0.3712, 0.1991, 0.5391], ["O", 0.8936, 0.0975, 0.2021], ["O", 0.6746, 0.5552, 0.6539], ["O", 0.9165, 0.6828, 0.1544], ["O", 0.5778, 0.9159, 0.6772], ["Ta", 0.8886, 0.4217, 0.4031], ["Pr", 0.5772, 0.5626, 0.4772], ["O", 0.4254, 0.3105, 0.0667], ["Ta", 0.6052, 0.9196, 0.118], ["O", 0.5685, 0.5379, 0.9863], ["O", 0.7567, 0.0836, 0.7813], ["Ta", 0.47, 0.3444, 0.2332], ["O", 0.0306, 0.23, 0.9328], ["O", 0.5307, 0.7493, 0.0816], ["O", 0.9094, 0.234, 0.7368], ["O", 0.0783, 0.0723, 0.3763], ["O", 0.0934, 0.8682, 0.8283], ["Ta", 0.2837, 0.1223, 0.6878], ["O", 0.4112, 0.516, 0.6227], ["O", 0.3016, 0.5998, 0.841], ["O", 0.1451, 0.7666, 0.0485], ["Ta", 0.1289, 0.584, 0.5141], ["Ta", 0.2038, 0.9086, 0.9359], ["Ta", 0.3142, 0.5684, 0.2529], ["O", 0.7844, 0.6131, 0.9697], ["O", 0.3468, 0.815, 0.9071], ["O", 0.4534, 0.3937, 0.8442], ["O", 0.7002, 0.4021, 0.8582], ["Pr", 0.9016, 0.7863, 0.9255], ["Ta", 0.7574, 0.2027, 0.2012], ["O", 0.4852, 0.5286, 0.2572], ["Pr", 0.3926, 0.7765, 0.6663], ["O", 0.8632, 0.5431, 0.7581], ["Ta", 0.8869, 0.1506, 0.9058], ["Pr", 0.1973, 0.2466, 0.3956], ["O", 0.6308, 0.1575, 0.5938], ["O", 0.1516, 0.5687, 0.167], ["Ta", 0.0548, 0.0587, 0.2115], ["Pr", 0.011, 0.413, 0.7971], ["O", 0.4248, 0.1921, 0.2987], ["Pr", 0.6831, 0.9124, 0.4811], ["Ta", 0.8399, 0.6675, 0.6213], ["Ta", 0.6928, 0.5753, 0.831], ["O", 0.8229, 0.3171, 0.522], ["O", 0.3324, 0.7312, 0.2726], ["O", 0.5403, 0.6814, 0.8085], ["O", 0.0586, 0.4062, 0.4073], ["Ta", 0.326, 0.4503, 0.7495], ["O", 0.2614, 0.2864, 0.7589], ["O", 0.3447, 0.5878, 0.0671], ["Ta", 0.0597, 0.7262, 0.2074], ["O", 0.1599, 0.009, 0.0715], ["O", 0.9502, 0.7885, 0.6006], ["O", 0.6586, 0.0739, 0.1401], ["O", 0.5012, 0.0079, 0.4318], ["Pr", 0.7035, 0.6359, 0.1583], ["O", 0.7973, 0.2308, 0.0208], ["O", 0.1804, 0.4214, 0.9456], ["O", 0.3055, 0.3886, 0.2516], ["O", 0.858, 0.0434, 0.5423], ["O", 0.2742, 0.925, 0.4], ["O", 0.0704, 0.6758, 0.3715], ["O", 0.2844, 0.9535, 0.6552], ["O", 0.0381, 0.8862, 0.2418], ["O", 0.4789, 0.7617, 0.4729], ["O", 0.1622, 0.4819, 0.6618], ["O", 0.0412, 0.6108, 0.9041], ["O", 0.6318, 0.3332, 0.1449], ["O", 0.5405, 0.3489, 0.4052]]}, "run_times": ["r²SCAN and HSE06 on the channel's crystal in our DFT code (4 atoms): 11 s on 16 vCPUs (Intel Xeon).", "melt, quench and vibrations of the glass with PET-MAD, 6 runs (96 atoms): 1,158 to 1,336 s each on 4 vCPUs (Intel Xeon).", "r²SCAN relaxation of the glass in our DFT code, 6 runs (96 atoms): 269 to 815 s each on 16 vCPUs (Intel Xeon).", "levels of the glass in our DFT code, once with HSE06 and twice with dielectric-dependent PBE0, 6 runs (96 atoms): 263 to 403 s each on 16 vCPUs (Intel Xeon).", "melt and quench of the insulator on the channel with PET-MAD, 10 runs (273 atoms): 866 to 1,313 s each on 16 vCPUs (AMD EPYC, Intel Xeon).", "r²SCAN relaxation of the stack in our DFT code, 10 runs (363 atoms): 395 to 1,153 s each on 16 vCPUs (Intel Xeon)."]}